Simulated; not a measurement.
{"formula": "SrAlSiN3", "space_group": "P2_1", "property": "relaxed structure and formation energy", "method": {"name": "r²SCAN", "program": "dft", "known_error": "On compounds other than oxides and halides in our tests, it missed measured formation enthalpies by 0.06 eV per atom and volumes by 1.6% on average. Its competing phases and elements may have used one too. Put on one zero, their energies agreed within 0.13 meV per atom in nine of ten, but about one magnetic run in fifty ended in another state."}, "notes": ["A learned potential took the relaxation's first steps, and DFT finished it. No distortion of lower symmetry was looked for, except any that an order of spins or orbitals brings, so the crystal may be unstable against one.", "The hull is built from a list of measured and predicted phases of these elements, in the same method. Most of those were relaxed by a learned potential and then loosely by DFT, which in a few left the potential's cell as it was.", "A label such as N1 counts that element's sites, in the structure's order.", "The formation energy is relative to fcc Sr (ferromagnetic in r²SCAN, unlike the real metal; the moments lower that metal by about 8 meV per Sr atom), fcc Al, diamond Si and N₂ molecules.", "Our list of phases has no other structure of this formula, so none was compared.", "The relaxed crystal is itself among the listed phases, one from the Materials Project.", "The gap in r²SCAN is typically 20 to 30% too narrow, by our tests."], "values": {"formation_energy_eV_per_atom": -1.465, "energy_above_hull_meV_per_atom": 6, "cohesive_energy_eV_per_atom": 5.54, "band_gap_eV": 3.88, "gap_is_direct": false, "least_direct_gap_eV": 3.98, "density_g_per_cm3": 4.18, "volume_Å3_per_atom": 12.22, "magnetic_order": "none", "dimensions_of_bonding": 3, "is_polar": true, "nearest_neighbours_Å": {"Si–N": 1.71, "Al–N": 1.85, "Sr–N": 2.63}, "neighbours": {"Sr": "10 N at 2.63 to 3.35 Å, 4 Si at 3.15 to 3.30 Å and 4 Al (2 at 3.19, 1 at 3.23 and 1 at 3.34 Å) [2 more N at 3.80 to 3.87 Å]", "Al": "4 N at 1.85 to 1.92 Å [AlN₄ tetrahedron, angles 106 to 114°]", "Si": "4 N at 1.71 to 1.79 Å [SiN₄ tetrahedron, angles 105 to 115°]", "N1": "2 Si at 1.77 and 1.79 Å, 1 Al at 1.92 Å and 3 Sr (1 at 2.63, 1 at 3.17 and 1 at 3.34 Å)", "N2": "1 Si at 1.71 Å, 1 Al at 1.85 Å (Si–N–Al 158°) and 4 Sr (2 at 2.65, 1 at 2.76 and 1 at 3.01 Å)", "N3": "1 Si at 1.74 Å, 2 Al at 1.86 and 1.88 Å and 2 Sr at 2.63 and 3.23 Å"}, "shortest_distances_of_other_pairs_Å": {"Al–Si": 3.09, "Si–Si": 3.15, "Al–Al": 3.18, "Sr–Sr": 3.36}, "lowest_mixture_of_other_formulas": [{"formula": "SrSiN2", "space_group": "P2_1/c", "share_of_atoms": 0.667, "formation_energy_eV_per_atom": -1.391, "structure_is_from": "the Materials Project"}, {"formula": "AlN", "space_group": "P6_3mc", "share_of_atoms": 0.333, "formation_energy_eV_per_atom": -1.631, "structure_is_from": "the Materials Project"}], "energy_above_that_mixture_meV_per_atom": 6}, "measured": ["Measured on SrAlSiN3 (orthorhombic, Cmc21): density 4.145 g/cm³ (calculated from X-ray cell)."], "structure": {"cell": {"a": 5.692, "b": 5.16, "c": 5.725, "beta": 119.35}, "sites": [["Sr", "2a", 0.1835, 0, 0.1891], ["Al", "2a", 0.4737, 0.982, 0.8266], ["Si", "2a", 0.1708, 0.4875, 0.5277], ["N", "2a", 0.1386, 0.1572, 0.6033], ["N", "2a", 0.2831, 0.5005, 0.2996], ["N", "2a", 0.3825, 0.6331, 0.8354]], "relaxed_in": "r²SCAN", "before_relaxation": {"source": "a calculated one from the Materials Project", "space_group": "P2_1", "cell": {"a": 5.748, "b": 5.198, "c": 5.755, "beta": 119.41}, "sites": [["Sr", "2a", 0.1872, 0, 0.1886], ["Al", "2a", 0.4747, 0.9816, 0.8263], ["Si", "2a", 0.1696, 0.4865, 0.5271], ["N", "2a", 0.1394, 0.1555, 0.603], ["N", "2a", 0.2809, 0.4988, 0.2983], ["N", "2a", 0.3816, 0.633, 0.8348]]}}, "notes_on_the_results": {"notes": ["Through its 10 N, Sr shares faces with 2 Sr, 1 Al and 1 Si, edges with 2 Sr, 4 Al and 4 Si, and corners with 12 Sr, 2 Al and 2 Si. Through its 4 N, Al shares a face with 1 Sr, edges with 4 Sr, and corners with 2 Sr, 2 Al (Al–N–Al 116°) and 5 Si. Through its 4 N, Si shares a face with 1 Sr, edges with 4 Sr, and corners with 2 Sr, 5 Al and 2 Si (Si–N–Si 125°).", "No moments survive from a start with parallel spins.", "The band gap is indirect, from Γ to a point near k = (0.31, 0, 0.32). The least direct gap lies at a point near k = (0, 0.12, 0). Here k is in the reciprocal axes of the conventional cell."]}, "run_times": {"relaxation_and_ground_state": ["r²SCAN single point, 2 runs (12 atoms): 21 s (256 k-points) and 23 s (64 k-points, spin-polarised) on 4 vCPUs.", "r²SCAN relaxation (12 atoms, 64 k-points, 5 steps): 33 s on 4 vCPUs (AMD EPYC 7R43).", "r²SCAN single point with band energies (12 atoms, 64 k-points, bands at 133 k-points): 9 s on 16 vCPUs (AMD EPYC).", "r²SCAN single point with band energies, 3 runs (12 atoms, 64 k-points): from 11 s (bands at 17 k-points) to 12 s (bands at 19 k-points) on 4 vCPUs (AMD EPYC), summing to 34 s.", "Together these used 9.8 vCPU-minutes."]}}